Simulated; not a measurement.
{"formula": "SrIr2Ga2", "space_group": "Fddd", "property": "relaxed structure and formation energy", "method": {"name": "r²SCAN", "program": "our DFT code", "known_error": "On alloys and other crystals with few anions or none in our tests, it missed measured formation enthalpies by 0.05 eV per atom and volumes by 1.5% on average. Its competing phases and elements may have used any of our builds. Put on one zero, their energies agreed within 0.13 meV per atom in nine of ten, but about one magnetic run in fifty ended in another state."}, "notes": ["A learned potential took the relaxation's first steps, and DFT finished it. No distortion of lower symmetry was looked for, except any that an order of spins or orbitals brings, so the crystal may be unstable against one.", "The values with spin–orbit coupling rest on a further run, with no atom moved. All the others leave it out. In our tests on six compounds, our DFT code and VASP differed by 0.01 eV per atom on average in the coupling's effect on the formation energy.", "The hull is built from a list of measured and predicted phases of these elements, in the same method. Most of those were relaxed by a learned potential and then loosely by DFT, which in a few left the potential's cell as it was.", "In our tests the cohesive energies of 22 transition metals missed by 0.4 eV per atom on average, and a compound carries its elements' errors in proportion.", "The formation energy is relative to fcc Sr (ferromagnetic in r²SCAN, unlike the real metal; the moments lower that metal by about 8 meV per Sr atom), fcc Ir and α-Ga.", "Our list of phases has no other structure of this formula, so none was compared."], "caution": "Some of these results are doubtful; see the notes after them.", "structure": {"origin_choice": 2, "cell": {"a": 5.797, "b": 10.445, "c": 13.5}, "sites": [["Sr", "8a", 0.125, 0.125, 0.125], ["Ir", "16g", 0.125, 0.125, 0.5082], ["Ga", "16f", 0.125, 0.4428, 0.125]], "relaxed_in": "r²SCAN", "before_relaxation": {"source": "a guess, made by putting other elements into another crystal's structure, and relaxing or resizing it with learned potentials", "space_group": "Fddd", "origin_choice": 2, "cell": {"a": 5.837, "b": 10.488, "c": 13.416}, "sites": [["Sr", "8a", 0.125, 0.125, 0.125], ["Ir", "16g", 0.125, 0.125, 0.5082], ["Ga", "16f", 0.125, 0.4418, 0.125]]}}, "values": {"formation_energy_eV_per_atom": -0.674, "energy_above_hull_meV_per_atom": 0, "cohesive_energy_eV_per_atom": 5.02, "band_gap_eV": 0.0, "states_at_fermi_level_per_eV_per_atom": 0.018, "unenhanced_sommerfeld_coefficient_mJ_per_K2_per_mol_of_atoms": 0.04, "density_g_per_cm3": 9.94, "volume_Å3_per_atom": 20.44, "magnetic_order": "none", "formation_energy_with_spin_orbit_eV_per_atom": -0.652, "band_gap_with_spin_orbit_eV": 0.0, "states_at_fermi_level_with_spin_orbit_per_eV_per_atom": 0.02, "dimensions_of_bonding": 3, "is_polar": false, "nearest_neighbours_Å": {"Ir–Ga": 2.42, "Sr–Ir": 3.3}, "neighbours": {"Sr": "8 Ir (4 at 3.30 and 4 at 3.49 Å) and 10 Ga (2 at 3.32, 4 at 3.47 and 4 at 3.74 Å)", "Ir": "4 Ga (2 at 2.42 and 2 at 2.47 Å), 3 Ir (2 at 2.99 and 1 at 3.15 Å) and 4 Sr (2 at 3.30 and 2 at 3.49 Å)", "Ga": "4 Ir (2 at 2.42 and 2 at 2.47 Å), 2 Ga at 3.23 Å and 5 Sr (1 at 3.32, 2 at 3.47 and 2 at 3.74 Å)"}, "lowest_mixture_of_other_formulas": [{"formula": "SrIr3Ga2", "space_group": "P6/mmm", "share_of_atoms": 0.343, "formation_energy_eV_per_atom": -0.549, "structure_is_from": "Alexandria"}, {"formula": "SrIr2Ga3", "space_group": "Cmcm", "share_of_atoms": 0.343, "formation_energy_eV_per_atom": -0.643, "structure_is_from": "OQMD"}, {"formula": "Sr3Ir4Ga4", "space_group": "I-43m", "share_of_atoms": 0.314, "formation_energy_eV_per_atom": -0.632, "structure_is_from": "the Materials Project"}], "energy_above_that_mixture_meV_per_atom": -67}, "notes_on_the_results": {"notes": ["The states at the Fermi level are averaged over about 0.1 eV. The mesh of k-points doesn't resolve so few, so they and the Sommerfeld coefficient are only rough.", "The relaxed crystal is itself among the listed phases, one built by analogy with a form of SrRh₂Ga₂.", "No lower state came from starting with parallel spins.", "Any gap is under 0.05 eV, as the valence and conduction bands touch or nearly do.", "With spin–orbit coupling it has no gap, as the valence and conduction bands touch. Without it there is none, as they touch.", "Its bands, in r²SCAN, touch or overlap only slightly, and that functional can close a real gap."]}, "run_times": {"relaxation_and_ground_state": ["The learned potential PET-MAD, first guess at the structure, which DFT may not use (10 atoms): 13 s on 4 vCPUs (AMD EPYC).", "Our DFT code, r²SCAN single point, 5 runs (10 atoms): from 10 s (48 k-points, spin-polarised) to 24 s (480 k-points) on 4 vCPUs (AMD EPYC), summing to 75 s.", "Our DFT code, r²SCAN relaxation (10 atoms, 240 k-points, 6 steps): 18 s on 16 vCPUs (AMD EPYC).", "Our DFT code, r²SCAN single point with band energies, 2 runs (10 atoms, 240 k-points): 15 s (bands at 196 k-points) and 19 s (bands at 637 k-points) on 16 vCPUs (AMD EPYC).", "Our DFT code, r²SCAN single point with band energies, 2 runs (10 atoms, 240 k-points): 19 s (bands at 37 k-points) and 20 s (bands at 41 k-points) on 4 vCPUs (AMD EPYC).", "Our DFT code, r²SCAN single point with density of states (10 atoms, 5×5×5 k-mesh, 10×10×10 k-mesh for the density of states): 11 s on 16 vCPUs (AMD EPYC).", "Our DFT code, r²SCAN+SOC single point with density of states (10 atoms, 5×5×5 k-mesh, 10×10×10 k-mesh for the density of states): 2.2 min on 16 vCPUs (AMD EPYC).", "Our DFT code, r²SCAN+SOC single point with band energies (10 atoms, 5×5×5 k-mesh, bands at 9 k-points): 13 s on 16 vCPUs (AMD EPYC).", "Together these used 64 vCPU-minutes."]}}